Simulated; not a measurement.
{"series": "Guests put into the same voids of amorphous TaB₂, in which only the guest changes", "guest": "Bi", "host": "amorphous TaB₂", "what": "One extra Bi atom, put in turn into each cell's roomiest void and the roomiest that lies 4.5 Å or more from that, and the lowest way that was found out of the place in which it comes to rest. That can be the site of a host atom, which it has pushed away. These are single hops, often uphill or with neighbours moving too, and not a path across the film.", "method": "Plane-wave PAW DFT in our DFT code, in neutral cells at the host's own lattice, with a Gaussian smearing of 0.1 eV and no vibrational terms. r²SCAN relaxed the atoms to about 0.025 eV/Å, and ran climbing-image elastic bands to 0.06, at the one k-point (¼, ¼, ¼) and without the program's default test that a top has only one unstable direction. Its energies are single points with a search for lower electronic states, on a shifted 2×2×2 mesh, with a smooth cutoff centred on 510 eV, and are extrapolated to no smearing. PBEsol and RPBE have the same structures, scaled to the host's volume in that functional, with no relaxation or search of their own, so a very low barrier can come out negative. They start from r²SCAN's state, or for a foreign guest from V to Ni afresh, with a moment on it.", "search": "The learned potential PET-MAD-S 1.6 let the guest fall, up to six times, to any lower state that it found within 2 Å or behind a barrier under 0.3 eV. It then pulled it in up to 16 directions until it rested in a well 2 Å or more away, and relaxed up to six of those paths. r²SCAN ran up to four of the lowest. From r²SCAN's start, another learned potential then made bands to up to 32 points around the guest, and r²SCAN ran up to three of the lowest. Where r²SCAN met a lower start, both searches proposed again from there, for up to six rounds in all. r²SCAN's lowest band from the last start that moves the guest 1.8 Å or more is given, with any that ends in a well preferred. In 2 of the voids a like guest's result pointed to a much lower path or site, so its path, or its whole structure with this guest in its place, was tried too, with more rounds from any lower start. ", "definitions": "The solution energy is the cell's with the guest, less the host's and that of an atom of the guest's element. Where the host relaxed to a lower state once the guest was taken out, that state is the reference (host_settled_by_eV). The barrier is the path's top over its start, and the top over the element is the sum of those two. Any settling of the glass along the path counts in its top and end. An element's reference is its crystal, relaxed in each functional: rhombohedral Bi. A rate is (kT/h) exp(−barrier/kT), with that prefactor assumed, for a guest that is already at the start. It ignores the hop back, and so is no rate of diffusion. Neighbours lie within 0.45 Å of the sum of the two covalent radii. Charges and volumes are Bader's, and are null where the program warned of unstable basins at or beside the guest, and for Be, whose charges proved erratic. Moments are Hirshfeld's, and in a host that is otherwise no magnet a small one on the cell alone may be an artefact. atoms_near lists those within 3.6 Å of the guest, by their x, y and z from it in Å. band is at the one k-point, and gives each image's distance of the guest from its start in Å, and its energy in eV. Of the other bands, an unfinished one was usually stopped as too high, so its top is no saddle, and one to no well ends under 0.05 eV below its top. band's_warnings are the program's own codes. estimated_change_at_a_relaxed_volume_eV comes from the pressures and the bulk modulus, and isn't included in any value.", "lab_check": "This missed its check. It rests on three loose measurements of Cu's activation energy, with a mark of 25% on average. The last probably includes the energy of solution, and our mean top over the element is 58% under it. We found no value that we could use for amorphous Ta–N, Ta–Si–N, Ti–Si–N, W–N or a carbide. In 32 scored cases in metallic glasses the same barrier was on average 53% off, and too low in all. So these single hops' barriers and rates shouldn't be taken for those of long-range diffusion. No solution energy was checked.", "known_errors": "Sites differ, so in nitrides and carbides a case's mean solution energy has a standard error of about 0.24 eV (34% of its typical size), and its mean barrier one of 0.23 eV (18%). In other hosts those are 0.16 eV (26%) and 0.18 eV (16%). A missed path leaves a barrier too high, and a missed site leaves a solution energy too high and usually its barrier too low. A settling of the glass that no run exposed counts as binding, and leaves a solution energy too low. The later rounds of the search lowered the first round's top by over 0.1 eV in 161 of 791 voids. In 5% of hops the motion across the top is chiefly the host's, so the barrier of the guest's own step may differ. In 15 cases, a search twice as hard from another seed moved 90 solution energies by a mean of 0.24 eV (31% of their mean size): 22 down and 14 up by over 0.1 eV, and at worst by 2.0. It moved 88 barriers by a mean of 0.29 eV (22% of their mean size): 22 down and 24 up by over 0.1 eV, and at worst by 2.5. It moved those 15 cases' mean barriers by a mean of 0.16 eV (12% of their mean size). Going from the one k-point to the mesh moved 1309 barriers of voids and vacancies by a mean of 0.05 eV (5% of their mean size), and a 3×3×3 mesh then moved 16 voids' barriers by a mean of 0.02 eV (1% of their mean size). VASP's r²SCAN, on the same structures, differed from 23 barriers by a mean of 0.005 eV (0.5% of their mean size). The test of a top's order left 13 voids' barriers unchanged, 12 of them in metallic glasses. Three more, in trial cells of nitrides, gave no comparison, as the repeat found a lower start. No larger cell was tried.", "the_host": {"cells": "3 periodic cells with no surface, chosen from four or five for a low energy and no strong Bragg peak, though so small a cell can be partly ordered or demixed. Learned potentials quenched them from the melt (NEP89, under 1 GPa, at about 40 K/ps). The learned PET-MAD-S 1.6 annealed each briefly and kept whichever of 520 or more local disturbances, swaps of unlike atoms among them, lowered it, and r²SCAN relaxed it to about zero stress. Such a glass can still settle further, and a deposited film can be more porous, less pure or crystalline.", "atoms_in_a_cell": {"B": 80, "Ta": 40}, "in_r²SCAN_without_spin": {"density_g_cm3": 11.28, "one_cell's_rough_bulk_modulus_GPa": 250, "states_at_the_Fermi_level_per_eV_and_atom": 0.24, "mean_Bader_charges_e": {"B": -0.72, "Ta": 1.44}}}, "over_the_voids": {"solution_energy_eV": {"count": 6, "r²SCAN's_range": [4.12, 5.98], "r²SCAN's_standard_error": 0.31, "methods'_agreement_beyond_0.05_eV": {"on_each_member's_sign": {"agree": 6, "disagree": 0}, "on_each_pair's_order": {"agree": 13, "disagree": 1, "too_close_to_tell": 1}}}, "barrier_eV": {"count": 3, "r²SCAN's_range": [3.39, 4.38], "r²SCAN's_standard_error": 0.3, "methods'_agreement_beyond_0.05_eV": {"on_each_member's_sign": {"agree": 3, "disagree": 0}, "on_each_pair's_order": {"agree": 3, "disagree": 0}}}, "top_over_the_element_eV": {"count": 3, "r²SCAN's_range": [7.58, 9.91], "r²SCAN's_standard_error": 0.69, "methods'_agreement_beyond_0.05_eV": {"on_each_member's_sign": {"agree": 3, "disagree": 0}, "on_each_pair's_order": {"agree": 3, "disagree": 0}}}}, "voids": [{"cell": 1, "took_the_site_of_a_host_atom": "B", "no_barrier": "The search confirmed no path to another well. That sets no bound on its barrier.", "solution_energy_eV": {"r²SCAN": 4.91, "PBEsol": 4.16, "RPBE": 4.61}, "in_r²SCAN": {"start's_distance_from_the_void_Å": 1.7, "at_the_start": {"neighbours": {"B": {"count": 1, "shortest_Å": 2.39, "mean_Å": 2.39}, "Ta": {"count": 6, "shortest_Å": 2.84, "mean_Å": 2.97}}, "charge_e": -0.07, "volume_Å³": 21.9, "moment_μB": 0.0, "atoms_near": "B 0.43 0.57 2.28; B 0.15 2.23 1.73; Ta -1.21 1.89 -1.74; B 1.43 1.86 -1.63; B 0.88 0.64 -2.68; Ta -0.86 -1.51 2.33; Ta 1.05 -2.73 0.15; Ta -0.35 -1.55 -2.48; Ta 2.55 -0.42 -1.40; B -3.10 -0.08 -0.37; B 2.85 -1.33 0.67; Ta -2.36 -2.21 -0.11; B 3.26 0.30 0.65; B -2.61 -0.86 -1.91; B -3.29 -0.18 1.38"}, "host_atoms_displaced_over_1_Å_at_the_start": {"B": 5}, "rise_in_the_cell's_pressure_on_insertion_GPa": 4.45, "estimated_change_at_a_relaxed_volume_eV": {"solution_energy": -0.28}}}, {"cell": 1, "doubts": ["Some of these results are doubtful; see the notes after them."], "solution_energy_eV": {"r²SCAN": 5.53, "PBEsol": 4.57, "RPBE": 5.05}, "barrier_eV": {"r²SCAN": 4.38, "PBEsol": 4.85, "RPBE": 4.43}, "top_over_the_element_eV": {"r²SCAN": 9.91, "PBEsol": 9.41, "RPBE": 9.47}, "end_over_start_eV": {"r²SCAN": 3.19, "PBEsol": 3.38, "RPBE": 3.17}, "log10_of_the_hop's_rate_per_s": {"100 °C": {"r²SCAN": -46.3, "PBEsol": -52.6, "RPBE": -46.9, "spread": 6.3}, "400 °C": {"r²SCAN": -19.7, "PBEsol": -23.1, "RPBE": -20.0, "spread": 3.4}}, "in_r²SCAN": {"start's_distance_from_the_void_Å": 1.3, "at_the_start": {"neighbours": {"B": {"count": 7, "shortest_Å": 2.37, "mean_Å": 2.64}, "Ta": {"count": 5, "shortest_Å": 2.93, "mean_Å": 3.27}}, "charge_e": 0.93, "volume_Å³": 18.3, "moment_μB": 0.0, "atoms_near": "B 0.40 -0.88 -2.17; B 1.87 -1.42 1.12; B -0.61 2.58 0.12; B -0.02 0.10 2.65; B 0.02 2.30 -1.45; B -1.72 -2.07 -0.59; B 1.62 0.16 2.23; B -1.16 -1.02 2.32; B 1.09 2.58 -0.20; B -0.26 -2.40 -1.51; Ta 0.03 -2.79 0.90; B -2.80 -0.68 -0.66; B 1.87 -0.06 -2.47; Ta 0.59 2.43 2.05; B -3.15 0.41 0.74; Ta -2.47 1.75 -1.28; Ta 2.22 -2.08 -1.25; B -2.34 0.25 2.30; B -1.06 1.34 3.17"}, "host_atoms_displaced_over_1_Å_at_the_start": {"B": 4, "Ta": 1}, "rise_in_the_cell's_pressure_on_insertion_GPa": 3.93, "estimated_change_at_a_relaxed_volume_eV": {"solution_energy": -0.22, "barrier": -0.55}, "at_the_top": {"neighbours": {"B": {"count": 3, "shortest_Å": 2.24, "mean_Å": 2.39}, "Ta": {"count": 5, "shortest_Å": 2.7, "mean_Å": 2.76}}, "charge_e": -0.06, "volume_Å³": 19.1, "moment_μB": 0.0, "atoms_near": "B -1.86 0.31 1.21; B -1.09 -1.79 -1.18; B 0.59 -1.50 -1.96; Ta 2.60 0.39 0.61; Ta -1.89 1.50 -1.23; Ta 0.06 -0.54 2.66; Ta 0.97 0.93 -2.39; B 0.74 2.70 -0.23; Ta -0.19 -2.82 0.75; B -0.71 2.85 0.36; B 1.77 -1.78 1.56; B -2.07 -1.33 1.69; B 2.45 -0.73 -1.92; B 2.16 2.26 -0.80; B -2.60 -1.37 -1.71; B -2.90 1.65 1.05; B 1.83 0.95 2.87"}, "moving_most_across_the_top": "B, 4.4 Å from the guest", "at_the_end": {"neighbours": {"B": {"count": 4, "shortest_Å": 2.32, "mean_Å": 2.43}, "Ta": {"count": 6, "shortest_Å": 2.72, "mean_Å": 2.91}}, "charge_e": 0.04, "volume_Å³": 18.2, "moment_μB": 0.0}, "jump_Å": 3.12, "neighbours_left_behind": 7, "other_atoms_that_moved_over_1_Å": ["B 2.6", "B 1.6", "B 1.1"], "band": [[0.0, 0.0], [0.4, 0.1], [0.5, 2.75], [0.5, 3.54], [0.5, 4.06], [1.2, 2.64], [1.8, 2.24], [2.7, 3.2], [2.9, 4.31], [3.1, 2.85], [3.1, 3.08]], "band's_warnings": ["neb_end_point"], "moved_with_spin": false, "rise_in_the_cell's_pressure_from_start_to_top_GPa": 3.36}, "notes_on_the_results": {"doubts": ["The motion across the top is chiefly that of other atoms, so the barrier of the hopping atom's own step may differ."]}}, {"cell": 2, "took_the_site_of_a_host_atom": "B", "no_barrier": "The search confirmed no path to another well. That sets no bound on its barrier.", "solution_energy_eV": {"r²SCAN": 5.98, "PBEsol": 5.44, "RPBE": 5.63}, "in_r²SCAN": {"start's_distance_from_the_void_Å": 1.4, "at_the_start": {"neighbours": {"B": {"count": 3, "shortest_Å": 2.5, "mean_Å": 2.6}, "Ta": {"count": 7, "shortest_Å": 2.72, "mean_Å": 3.03}}, "charge_e": -0.07, "volume_Å³": 20.4, "moment_μB": 0.0, "atoms_near": "B 0.79 2.24 -0.77; B -2.44 0.89 0.21; B -1.85 -1.76 0.83; Ta 0.38 -0.12 2.69; Ta 1.30 0.01 -2.41; Ta -1.35 -1.97 -1.54; B 1.01 -2.43 -1.07; Ta -0.49 2.49 1.30; Ta 2.63 -1.46 0.34; B -0.16 2.00 -2.32; B -1.22 -1.66 2.31; B -2.79 0.25 -1.33; B 2.53 1.02 1.99; Ta -0.04 -3.37 0.90; Ta 3.08 1.67 -0.27"}, "host_atoms_displaced_over_1_Å_at_the_start": {"B": 6}, "rise_in_the_cell's_pressure_on_insertion_GPa": 5.66, "estimated_change_at_a_relaxed_volume_eV": {"solution_energy": -0.49}}}, {"cell": 2, "no_barrier": "The search confirmed no path to another well. That sets no bound on its barrier.", "solution_energy_eV": {"r²SCAN": 4.45, "PBEsol": 4.16, "RPBE": 4.25}, "in_r²SCAN": {"start's_distance_from_the_void_Å": 1.3, "at_the_start": {"neighbours": {"B": {"count": 1, "shortest_Å": 2.45, "mean_Å": 2.45}, "Ta": {"count": 8, "shortest_Å": 2.7, "mean_Å": 3.11}}, "charge_e": -0.01, "volume_Å³": 22.5, "moment_μB": 0.0, "atoms_near": "B 2.35 -0.60 -0.38; Ta -2.69 0.11 0.20; Ta 1.65 -1.51 1.74; Ta 2.18 1.60 -1.03; B 0.37 1.48 -2.52; Ta -1.11 -1.44 2.48; B -1.76 2.43 0.69; Ta 1.28 -0.68 -2.79; B 0.04 -2.97 1.01; B -0.71 2.32 2.08; B -0.39 -2.50 -1.96; Ta 1.66 -2.75 -0.83; Ta -1.68 2.37 -1.63; B 0.41 2.91 -1.63; B -0.98 0.71 -3.25; B 0.54 -0.24 3.43; B -0.71 0.98 3.36"}, "host_atoms_displaced_over_1_Å_at_the_start": {"B": 12, "Ta": 2}, "rise_in_the_cell's_pressure_on_insertion_GPa": 6.84, "estimated_change_at_a_relaxed_volume_eV": {"solution_energy": -0.72}}}, {"cell": 3, "took_the_site_of_a_host_atom": "Ta", "solution_energy_eV": {"r²SCAN": 4.19, "PBEsol": 3.51, "RPBE": 3.82}, "barrier_eV": {"r²SCAN": 3.39, "PBEsol": 3.67, "RPBE": 3.22}, "top_over_the_element_eV": {"r²SCAN": 7.58, "PBEsol": 7.19, "RPBE": 7.04}, "end_over_start_eV": {"r²SCAN": 2.97, "PBEsol": 3.28, "RPBE": 2.85}, "log10_of_the_hop's_rate_per_s": {"100 °C": {"r²SCAN": -32.9, "PBEsol": -36.7, "RPBE": -30.6, "spread": 6.1}, "400 °C": {"r²SCAN": -12.2, "PBEsol": -14.3, "RPBE": -11.0, "spread": 3.3}}, "in_r²SCAN": {"start's_distance_from_the_void_Å": 2.1, "at_the_start": {"neighbours": {"B": {"count": 4, "shortest_Å": 2.46, "mean_Å": 2.57}, "Ta": {"count": 6, "shortest_Å": 2.82, "mean_Å": 3.15}}, "charge_e": 0.43, "volume_Å³": 20.3, "moment_μB": 0.0, "atoms_near": "B -0.16 -1.96 1.48; B -0.52 -2.43 -0.32; B 0.89 1.98 1.36; B -0.76 -1.59 -2.11; B -0.59 -0.77 2.60; B 1.93 2.03 0.02; Ta -0.39 2.76 -0.43; B -1.43 1.35 -2.09; Ta -1.12 1.43 2.38; Ta 2.42 0.72 -1.68; B 0.58 -2.51 -1.63; Ta -2.74 -0.47 -1.40; B 2.95 -1.23 -0.08; B -1.13 -0.07 -3.04; B 2.29 -1.73 -1.64; Ta 1.67 0.51 2.93; B 2.73 -1.27 1.66; B -2.75 2.05 0.60; B -2.71 1.99 -1.14; Ta 1.74 -3.07 0.38"}, "host_atoms_displaced_over_1_Å_at_the_start": {"B": 2, "Ta": 1}, "rise_in_the_cell's_pressure_on_insertion_GPa": 4.84, "estimated_change_at_a_relaxed_volume_eV": {"solution_energy": -0.35, "barrier": -0.63}, "at_the_top": {"neighbours": {"B": {"count": 4, "shortest_Å": 2.25, "mean_Å": 2.5}, "Ta": {"count": 5, "shortest_Å": 2.7, "mean_Å": 2.82}}, "charge_e": -0.06, "volume_Å³": 20.7, "moment_μB": 0.0, "atoms_near": "B -2.24 -0.02 0.17; B 1.31 0.45 2.04; B -1.89 -1.46 -0.82; Ta 2.50 -0.92 0.41; Ta -1.11 1.46 2.04; B 1.94 -0.31 -1.93; Ta 0.42 -2.35 -1.44; Ta -1.04 1.88 -1.87; B 2.19 1.43 -1.27; B 0.50 -0.45 -2.90; Ta 1.28 2.63 0.63; B -2.58 1.79 -0.04; B -1.42 -2.88 0.13; B 1.06 2.68 -1.59; B 0.35 0.33 3.43; B -1.53 3.13 0.07; B 1.64 -3.11 0.56; B 3.26 1.46 0.06; B 2.89 1.26 1.71"}, "moving_most_across_the_top": "B, 5.1 Å from the guest", "at_the_end": {"neighbours": {"B": {"count": 4, "shortest_Å": 2.25, "mean_Å": 2.5}, "Ta": {"count": 6, "shortest_Å": 2.78, "mean_Å": 2.99}}, "charge_e": 0.14, "volume_Å³": 19.8, "moment_μB": 0.0}, "jump_Å": 3.08, "neighbours_left_behind": 8, "other_atoms_that_moved_over_1_Å": ["Ta 2.2", "B 1.3"], "band": [[0.0, 0.0], [0.1, 0.16], [0.1, 0.58], [0.1, 0.82], [0.3, 1.24], [0.7, 1.66], [1.4, 2.65], [2.2, 3.31], [2.6, 3.38], [2.9, 3.13], [3.1, 2.98]], "other_bands'_tops_eV": ["3.38", "3.84"], "moved_with_spin": false, "rise_in_the_cell's_pressure_from_start_to_top_GPa": 3.28}}, {"cell": 3, "took_the_site_of_a_host_atom": "B", "solution_energy_eV": {"r²SCAN": 4.12, "PBEsol": 3.61, "RPBE": 3.87}, "end_over_start_eV": {"PBEsol": 3.7, "RPBE": 3.64}, "log10_of_the_hop's_rate_per_s": {"100 °C": {"r²SCAN": -43.8, "PBEsol": -43.2, "RPBE": -40.7, "spread": 3.1}, "400 °C": {"r²SCAN": -18.3, "PBEsol": -18.0, "RPBE": -16.5, "spread": 1.8}}, "in_r²SCAN": {"start's_distance_from_the_void_Å": 1.9, "at_the_start": {"neighbours": {"B": {"count": 3, "shortest_Å": 2.53, "mean_Å": 2.6}, "Ta": {"count": 7, "shortest_Å": 2.75, "mean_Å": 2.95}}, "charge_e": -0.17, "volume_Å³": 20.9, "moment_μB": 0.0, "atoms_near": "B -1.77 -1.38 1.17; B 2.27 -0.68 -0.90; B -1.62 0.95 -1.98; Ta -0.45 2.64 -0.64; Ta 0.74 -2.63 -0.63; Ta 2.36 -0.55 1.57; Ta -2.88 0.32 -0.12; B 2.80 0.73 -0.28; Ta 0.08 1.79 2.30; Ta 1.67 1.18 -2.19; B -1.98 2.04 1.21; B -2.10 -0.70 -2.16; B -1.04 -2.96 1.02; Ta 0.02 -1.94 2.76; B 1.01 0.02 3.37; B -1.16 -2.14 -2.58; B -0.63 1.79 -3.04"}, "host_atoms_displaced_over_1_Å_at_the_start": {"B": 4}, "rise_in_the_cell's_pressure_on_insertion_GPa": 5.55, "estimated_change_at_a_relaxed_volume_eV": {"solution_energy": -0.46, "barrier": -0.22}, "at_the_top": {"neighbours": {"B": {"count": 5, "shortest_Å": 2.17, "mean_Å": 2.53}, "Ta": {"count": 7, "shortest_Å": 2.55, "mean_Å": 2.97}}, "charge_e": 0.27, "volume_Å³": 17.4, "moment_μB": 0.0, "atoms_near": "B 1.36 0.45 -1.63; B 0.43 -2.45 0.35; Ta -1.30 -1.28 1.78; Ta 1.52 1.55 1.45; B 0.10 0.11 -2.65; B -1.50 2.00 -0.89; B -1.17 -1.09 -2.13; Ta -2.76 0.07 -0.45; B -0.02 2.81 -0.11; B -1.83 -2.01 -0.82; Ta 1.13 -1.79 -1.89; B 2.09 -2.08 0.17; B -0.23 0.62 3.01; Ta -1.59 2.20 1.62; Ta 3.30 -0.25 -0.39; B 1.70 2.84 -0.45; B 2.47 1.66 -1.53; B 2.77 -0.48 1.86; Ta 0.39 2.46 -2.46"}, "moving_most_across_the_top": "the guest", "at_the_end": {"neighbours": {"B": {"count": 6, "shortest_Å": 2.16, "mean_Å": 2.53}, "Ta": {"count": 8, "shortest_Å": 2.61, "mean_Å": 3.03}}, "charge_e": 0.24, "volume_Å³": 16.7, "moment_μB": 0.0}, "jump_Å": 3.23, "neighbours_left_behind": 7, "other_atoms_that_moved_over_1_Å": ["B 2.2", "B 1.8", "B 1.7", "B 1.1"], "band": [[0.0, 0.0], [0.2, 0.81], [0.2, 0.46], [0.2, 2.51], [0.3, 3.06], [1.0, 2.13], [1.8, 3.13], [1.9, 3.0], [2.1, 3.83], [2.8, 4.43], [3.2, 4.06]], "other_bands'_tops_eV": ["5.58 (unfinished)"], "moved_with_spin": false, "rise_in_the_cell's_pressure_from_start_to_top_GPa": 1.2}}], "run_times": ["a search for paths on the learned potential PET-MAD-S 1.6 (121 atoms): 4,235 s on 16 vCPUs (AMD EPYC).", "r²SCAN relaxations and elastic bands in our DFT code, for a guest in a void, 13 runs (121 atoms): 13 to 87 s each on one H100.", "searches for saddles and their ends with a learned potential, and not DFT, 7 runs (121 atoms): 13 to 53 s each on one shared H100.", "a search for paths on the learned potential PET-MAD-S 1.6, 6 runs (121 atoms): 338 to 1,177 s each on 4 vCPUs (AMD EPYC, Intel Xeon).", "searches for lower electronic states, and single points in r²SCAN, PBEsol and RPBE, in our DFT code, 6 runs (121 atoms): 28 to 79 s each on one H100.", "r²SCAN relaxation of an element's crystal in our DFT code (2 atoms): 18 s on 8 vCPUs (AMD EPYC).", "PBEsol relaxation of an element's crystal in our DFT code (2 atoms): 12 s on 8 vCPUs (AMD EPYC).", "RPBE relaxation of an element's crystal in our DFT code (2 atoms): 13 s on 8 vCPUs (AMD EPYC).", "searches for lower electronic states, and single points in r²SCAN, PBEsol and RPBE, in our DFT code, 3 runs (120 atoms): 27 to 29 s each on one H200."]}